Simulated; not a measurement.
{"formula": "LuVO4", "space_group": "I4_1/a", "property": "point defect", "of": {"defect": "Mg on Lu's site"}, "method": {"name": "HSE06 supercell at one k-point, with the atoms held where r²SCAN left them after a search in PBEsol, and corrected for its size", "program": "VASP 6.6.1, with our DFT code for the band gap and the permittivities, and pydefect 0.10.1 for the correction", "known_error": "Only two deep acceptors' levels were checked, which were 0.06 and 0.13 eV deeper than measured."}, "notes": ["Charges from +1 to −1 were calculated, in a supercell of 60 atoms whose images lie 9.6 Å apart. There, at one mean-value k-point, away from Γ, VASP relaxed nine defect structures with PBEsol, and then, with r²SCAN, the best at each charge that the defect held. A relaxation stops, often at its first step in the second functional, once it is predicted to gain under 4 meV more in the first or 8 meV in the second, and that gain is counted. One that runs out of steps may have up to 50 meV left. The size correction (after Kumagai and Oba) uses a static permittivity of 12.2 to 17.7 by axis.", "This Mg has no valence electron left to give once the defect's charge is −1, so at +1 the further holes are on the host's atoms. Only the nearest neighbours are listed, so longer bonds may be left out.", "In such a compound of V, HSE06's gap may be too wide as well as too narrow, and the levels' depths err with it.", "The remaining notes are on the crystal's structure and ground state.", "A real form can lie above another if it is made at high pressure or temperature. DFT can also misrank two forms, as r²SCAN puts rutile above anatase, and hcp Co above bcc.", "In our tests on thirteen oxides of pentavalent V, the gap in r²SCAN was from 13% narrower than the measured one to 30% wider, and more often wider."], "caution": "Some of these results are doubtful; see the notes after them.", "structure": {"origin_choice": 2, "cell": {"a": 4.97, "c": 10.991}, "sites": [["Lu", "4a", 0, 0.25, 0.125], ["V", "4b", 0, 0.25, 0.625], ["O", "16f", 0.1502, 0.006, 0.2938]], "relaxed_in": "r²SCAN", "starting_structure": "a calculated one from the Materials Project"}, "values": {"host_band_gap_eV": 4.17, "stable_charges": [1, -1], "transition_levels": [{"charges": "+1/-1", "above_valence_band_eV": 1.02, "below_conduction_band_eV": 3.16}]}, "ground_state": {"method": "r²SCAN", "program": "our DFT code", "energy_above_hull_meV_per_atom": 21, "magnetic_order": "none"}, "notes_on_the_results": {"notes": ["VASP then ran HSE06 on three of the defect's structures and on the perfect cell, with the atoms held. Those are the states that were stable in r²SCAN or might become so, and the hybrid hasn't tested any other charge. The valence-band top is the perfect cell's highest level, moved by r²SCAN's step from its k-point to the true top, and the gap of 4.2 eV is HSE06's by our DFT code.", "As the Fermi level rises through the gap, the defect's charge goes from +1 to −1. (+1/−1) lies 1.02 eV above the valence-band top and 3.16 eV below the conduction-band bottom. It takes more than one electron at once (negative U), and there the charge 0 lies 0.38 eV higher.", "Counting from the valence-band top, the study from r²SCAN's energies, in the same gap, has (+1/−1) at 0.90 eV.", "At a charge of −1, it has 8 O at 2.26 to 2.36 Å, where Lu had 8 O at 2.30 to 2.34 Å. At a charge of +1, it has 8 O at 2.11 to 2.52 Å, where Lu had 8 O at 2.30 to 2.34 Å, and lies 0.3 Å off the site, and one O atom has moved 0.9 Å off its site, and two O have formed a bond of 1.49 Å.", "At a charge of +1, HSE06 leaves a force of 1.4 eV/Å, net of any in the perfect cell, on an atom, so that state might gain up to some tenths of an eV by relaxing.", "The remaining notes are on the crystal's structure and ground state.", "The crystal's relaxation began in space group C2/c with 12 atoms in the primitive cell, and ended within 0.03 Å of the higher symmetry of space group I4_1/a.", "The crystal lies 21 meV per atom above another structure of this formula, a measured one (COD 9013518) in space group I4_1/amd."]}, "run_times": {"this_property": ["Our DFT code, r²SCAN single point (12 atoms, 75 k-points): 6 s on 4 vCPUs (AMD EPYC).", "Our DFT code, HSE06 single point with band energies (12 atoms, 75 k-points, bands at 2 k-points): 39 s on 16 vCPUs (AMD EPYC).", "Our DFT code, r²SCAN single point with band energies (12 atoms, 128 k-points, bands at 4 k-points): 9 s on 4 vCPUs (AMD EPYC).", "Our DFT code, r²SCAN DFPT Γ-point phonons, permittivity and Born charges with their ground state (12 atoms, 128 k-points, further k-points of its own for the field's response): 24 s on 16 vCPUs (AMD EPYC).", "pydefect, finite-size charge corrections, 17 runs: 2 to 3 s each on 4 vCPUs, summing to 36 s.", "Its runs, timed or not, include those on the perfect crystal, and the semilocal search for the defect's structures."]}}